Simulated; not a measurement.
{"formula": "Ta3NiRu2", "space_group": "Cmmm", "property": "optical response and colour of a metal", "method": {"name": "r²SCAN", "program": "dft", "known_error": "In our tests on 21 metals, its reflectance near 633 nm missed the measured one by 4 percentage points in the median, but by 19 to 28 in copper, TiN and AuAl₂, and in an earlier test by 38 in VN."}, "notes": ["The spectrum is that of independent particles, without local fields or spin–orbit coupling. The free electrons' damping isn't calculated, but taken as 0.1 eV. The transitions between bands are smeared by 0.1 eV, and their lifetimes, which would smooth peaks and dips, are left out.", "A reflectance is a flat surface's at normal incidence, and the colour is that of its mirror reflection in daylight. They and ε are means over polarisations. The film is free-standing and has that mean ε, and the sunlight is AM1.5G. The sphere is far smaller than the wavelength, and a value for a range is a mean over photon energy. The dip is the lowest clear local minimum from 390 to 750 nm, and its place is only rough.", "The lowest plasmon is taken as the first energy at which ε₁ rises through zero with an ε₂ under 2, or under 5 if that zero is sharp. The strongest peak of energy loss can lie far higher. Over 8 eV ε₁ often grazes zero, so the plasmon can be many eV wide, and another zero could have counted. Its energy hasn't been tested against measurement."], "values": {"unscreened_plasma_energy_of_free_electrons_eV": 2.9, "least_unscreened_plasma_energy_over_polarisations_eV": 2.1, "polarisation_of_plasmon_and_onset": "along a", "lowest_plasmon_eV": 22.15, "interband_onset_eV": null, "reflectance_percent": {"450 nm": 52, "550 nm": 52, "633 nm": 53, "650 nm": 53}, "permittivity_at_633_nm": {"ε1": 6.7, "ε2": 24}, "dip_in_reflectance": {"wavelength_nm": 500, "reflectance_percent": 51}, "interband_ε2": {"0.5 eV": 92, "0.75 eV": 60, "1 eV": 47, "1.25 eV": 34, "1.5 eV": 29, "2 eV": 24, "3 eV": 21, "5 eV": 15}, "colour_CIELAB": {"L*": 77, "a*": 1, "b*": 0, "C*": 1}, "sunlight_absorbed_by_an_opaque_piece_percent": 42, "daylight_through_a_10_nm_film_percent": 19, "width_of_hyperbolic_range_eV": 0.0, "absorption_of_a_small_sphere_in_water_um2_per_um3": {"400 to 700 nm": 9.5, "700 to 1350 nm": 4.2}, "mean_interband_ε2_from_800_to_2500_nm": 49}, "structure": {"cell": {"a": 4.325, "b": 13.262, "c": 6.374}, "sites": [["Ta", "4k", 0, 0, 0.2568], ["Ta", "8n", 0, 0.3245, 0.2345], ["Ni", "4i", 0, 0.1403, 0], ["Ru", "2b", 0.5, 0, 0], ["Ru", "2c", 0.5, 0, 0.5], ["Ru", "4j", 0, 0.1671, 0.5]], "relaxed_in": "r²SCAN", "starting_structure": "a calculated one from the Alexandria database"}, "ground_state": {"method": "r²SCAN", "program": "dft", "energy_above_hull_meV_per_atom": 88, "magnetic_order": "none"}, "notes_on_the_results": {"notes": ["The free electrons' plasma energy is 2.90 eV (3.5 along a, 2.1 along b and 2.9 along c). The plasmon is given for light polarised along a, where the crystal conducts best. That polarisation's ε₁ first rises through zero at 1.24 eV, but with an ε₂ of 34 that is too damped to count as a plasmon. The lowest zero that is sharp, or has little loss, is the plasmon at 22.15 eV.", "For light polarised along a, the ε₂ of the transitions between bands is already over 1 at 0.3 eV, the lowest energy that is looked at, so no onset is given. A clear window, in which it stays under 1 just above the plasmon, is looked for only where the plasmon lies under 5 eV.", "At 633 nm, depending on the polarisation, it reflects 54% along a, 56% along b and 48% along c, a contrast of 8 points.", "The absorption of a small sphere of it in water has no strong, clear peak between 0.5 and 5 eV, but rises to 37 μm² per μm³ by 5 eV. The sphere's plasmon needs ε₁ near −3.5 and a small ε₂.", "From 0.3 eV, the lowest energy that is looked at, to 1.37 eV, ε₁ is negative for one polarisation and positive for another, and that is the widest of several such stretches. But to count as hyperbolic it has to be larger in size than ε₂ in both, and no such range is 0.05 eV wide. Within that stretch it comes nearest at 0.53 eV, where ε is −36 + 97i along a, 32 + 86i along b and 17 + 99i along c."]}, "run_times": {"this_property": ["r²SCAN single point with independent-particle optics (12 atoms, 320 k-points, 80-point k-mesh for the optics, 206 bands, k·p interpolation between the k-points): 4.5 min on 4 vCPUs (Intel Xeon)."]}}